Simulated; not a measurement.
{"formula": "SrPt", "space_group": "Pnma", "property": "electric field gradients and quadrupole couplings", "method": {"name": "r²SCAN", "program": "dft", "known_error": "In our tests on 74 crystals, 83 quadrupole couplings of various elements lay typically 10% from the measured ones, and within 25% four times in five, though small ones can be far off."}, "notes": ["The gradients are for atoms at rest. Vzz is the tensor's principal value of largest size. A coupling is the size of eQVzz/h, for the isotope's tabulated quadrupole moment Q (Stone, IAEA, INDC(NDS)-0833, 2021).", "Spin–orbit coupling is left out, which can move the gradients at and beside Pt. In our tests it moved some heavy elements' by next to nothing, and Bi's in Bi₂Se₃ by over half."], "caution": "The crystal's structure or ground state is in some doubt; see the notes after the results.", "values": {"sites": {"Sr": {"Vzz_1e21_V_per_m2": -4.16, "asymmetry": 0.1, "Vzz_axis": "towards a neighbouring Pt", "isotope": "87Sr", "quadrupole_coupling_size_MHz": 30.7, "highest_NQR_line_MHz": 5.11}, "Pt": {"Vzz_1e21_V_per_m2": null}}}, "structure": {"cell": {"a": 7.938, "b": 4.492, "c": 5.929}, "sites": [["Sr", "4c", 0.1808, 0.25, 0.1257], ["Pt", "4c", 0.0364, 0.25, 0.6246]], "relaxed_in": "r²SCAN", "starting_structure": "a calculated one from the Alexandria database"}, "ground_state": {"method": "r²SCAN", "program": "dft", "energy_above_hull_meV_per_atom": 41, "magnetic_order": "none"}, "notes_on_the_results": {"notes": ["In 10²¹ V/m², Vzz comes out as +19.0 (asymmetry 0.45) at Pt. That isn't given as a value, since this run lacks the harder PAW data that we use for that element.", "Among the atoms of Sr, Vzz lies along 2 different directions.", "The remaining notes are on the crystal's structure and ground state.", "The crystal lies 41 meV per atom above another structure of this formula, one built by analogy with a form of BaPt, in space group P6_3/mmc.", "The ground state's bands, in r²SCAN, touch or overlap only slightly, and that functional can close a real gap."]}, "run_times": {"this_property": ["r²SCAN single point with electric field gradients, 2 runs (8 atoms): 8 s (864 k-points) and 40 s (1,820 k-points) on 16 vCPUs."]}}